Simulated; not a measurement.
{"formula": "LaTiF7", "space_group": "P2_1/c", "property": "dielectric response", "method": {"name": "r²SCAN perturbation theory, at 0 K", "program": "dft", "known_error": "In our tests against measurements, in r²SCAN, electronic permittivities under 5, in transition metals' compounds, were typically 10% off (4 crystals), and static ones under 20 were 4% off (85, mostly measured at room temperature)."}, "notes": ["The indices and the reflectance, at normal incidence, hold well below the gap and above the vibrations, and the polarisability is by Clausius and Mossotti's relation. A single permittivity is a mean over directions, and the single index and the reflectance follow from the mean electronic permittivity. The principal indices are listed lowest first, and the birefringence is their spread.", "Tensors have x along a and y in the plane of a and b, and a Born tensor is that of the atom at its site's listed position, with a row for each direction of the field. An element's sites are numbered in the structure's order.", "The listed frequencies are harmonic, at Γ and transverse, with each degenerate set given once. Stability away from Γ wasn't calculated.", "The remaining notes are on the crystal's structure and ground state.", "The gap of a halide in r²SCAN is typically 25 to 35% too narrow, by our tests."], "structure": {"cell": {"a": 9.221, "b": 5.577, "c": 12.375, "beta": 118.7}, "sites": [["La", "4e", 0.1891, 0.2399, 0.2631], ["Ti", "4e", 0.2763, 0.7445, 0.0426], ["F", "4e", 0.039, 0.6167, 0.7259], ["F", "4e", 0.046, 0.7352, 0.9504], ["F", "4e", 0.2632, 0.5534, 0.163], ["F", "4e", 0.2692, 0.0152, 0.1287], ["F", "4e", 0.2875, 0.5616, 0.4241], ["F", "4e", 0.2851, 0.0332, 0.4598], ["F", "4e", 0.4932, 0.2359, 0.3655]], "relaxed_in": "r²SCAN", "starting_structure": "a guess, made by putting other elements into another crystal's structure, and relaxing or resizing it with learned potentials"}, "values": {"static_permittivity": 9.87, "electronic_permittivity": 2.44, "ionic_permittivity": 7.42, "refractive_index": 1.56, "principal_refractive_indices": [1.556, 1.562, 1.569], "birefringence": 0.013, "reflectance_below_the_gap": 0.048, "electronic_polarisability_Å3_per_formula_unit": 10.8, "static_permittivity_tensor": [[9.08, 0, 0.46], [0, 10.3, 0], [0.46, 0, 10.2]], "electronic_permittivity_tensor": [[2.45, 0, 0.01], [0, 2.42, 0], [0.01, 0, 2.45]], "born_charges_e": [{"site": "La", "mean": 4.4, "tensor": [[4.51, 0.22, 0.08], [-0.08, 4.29, 0.09], [-0.01, 0.04, 4.4]]}, {"site": "Ti", "mean": 4.8, "tensor": [[4.74, -0.09, -0.02], [0.07, 4.73, -0.17], [0.08, 0.19, 4.92]]}, {"site": "F1", "mean": -1.29, "tensor": [[-1.62, 0.69, -0.06], [0.78, -1.5, 0.07], [-0.02, 0.03, -0.75]]}, {"site": "F2", "mean": -1.23, "tensor": [[-1.56, -0.03, -0.84], [0.03, -0.58, 0.04], [-0.87, -0.01, -1.55]]}, {"site": "F3", "mean": -1.37, "tensor": [[-1.14, -0.68, 0.65], [-0.69, -1.51, 0.86], [0.67, 0.86, -1.47]]}, {"site": "F4", "mean": -1.33, "tensor": [[-1.02, 0.64, 0.52], [0.64, -1.7, -0.84], [0.52, -0.84, -1.25]]}, {"site": "F5", "mean": -1.28, "tensor": [[-0.81, 0.38, 0.42], [0.4, -1.45, -0.94], [0.4, -0.89, -1.59]]}, {"site": "F6", "mean": -1.3, "tensor": [[-0.72, -0.39, 0.29], [-0.38, -1.69, 0.92], [0.28, 0.91, -1.48]]}, {"site": "F7", "mean": -1.4, "tensor": [[-2.38, -0.04, -1.03], [-0.02, -0.59, -0.03], [-1.05, -0.01, -1.22]]}], "infrared_active_frequencies_cm-1": [66, 81, 83, 92, 98, 105, 111, 123, 126, 130, 132, 143, 144, 146, 152, 158, 164, 170, 172, 178, 185, 186, 188, 229, 237, 257, 261, 276, 277, 282, 284, 297, 300, 302, 304, 306, 315, 327, 380, 458, 459, 467, 513, 514, 520, 523, 542, 568, 629, 633, 699], "permittivity_that_each_adds": [0.1, 0.25, 0.03, 0.19, 0.07, 0.01, 0.56, 0.11, 0.55, 0.44, 0.03, 0.0, 0.08, 0.18, 0.92, 1.29, 0.01, 0.01, 0.12, 0.17, 0.04, 0.17, 0.01, 0.1, 0.08, 0.01, 0.02, 0.01, 0.0, 0.0, 0.01, 0.05, 0.0, 0.02, 0.0, 0.0, 0.01, 0.19, 0.18, 0.01, 0.0, 0.02, 0.21, 0.02, 0.42, 0.25, 0.45, 0.03, 0.0, 0.0, 0.0], "other_optical_frequencies_cm-1": [56, 63, 63, 69, 74, 78, 86, 88, 89, 98, 107, 112, 119, 127, 136, 145, 146, 150, 162, 171, 174, 176, 178, 184, 191, 209, 217, 243, 270, 270, 276, 278, 288, 290, 299, 299, 307, 308, 316, 321, 329, 385, 453, 458, 459, 462, 518, 525, 535, 541, 569, 637, 642, 673], "highest_polar_longitudinal_frequency_cm-1": 699}, "ground_state": {"method": "r²SCAN", "program": "dft", "energy_above_hull_meV_per_atom": 0, "magnetic_order": "none"}, "notes_on_the_results": {"notes": ["Of the 7.42 that the ions add to the mean permittivity, 1.29 comes from the vibration at 158 cm⁻¹ (kinetic energy 57% F and 41% La) and 0.92 from that at 152 cm⁻¹ (66% F and 30% La). The lowest vibration that adds 0.1 or more is at 66 cm⁻¹ (89% F), and adds 0.10. The polar vibrations' mean frequency, weighted by what each adds and taken over inverse squares, is 147 cm⁻¹.", "The lowest optical vibration's kinetic energy is 78% F and 22% La, and the highest one's 59% F and 41% Ti.", "The structure's symmetry forbids piezoelectricity."]}, "run_times": {"this_property": ["r²SCAN DFPT Γ-point phonons, permittivity and Born charges with their ground state (36 atoms, 24 k-points, further k-points of its own for the field's response): 3.0 min on 16 vCPUs (Intel Xeon)."]}}